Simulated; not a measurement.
{"formula": "Ba2RuO3", "space_group": "Immm", "property": "Bader charges", "method": {"name": "r²SCAN, with Bader's analysis of the density", "program": "our DFT code", "known_error": "In our tests on over 100 crystals, our DFT code's and VASP's mean charges of an element differed by 0.01 e in the median, and by about 0.3 e at most, in perchlorates, where our DFT code's match a calculation with all the electrons."}, "notes": ["Sites are numbered by element in the order of the structure's list, and are given only where an element's atoms differ by 0.05 e or more.", "A Bader charge is not an oxidation state: in a salt it's usually smaller, and in an alloy it also counts how the atoms share the space.", "Our own script averages the atoms' charges, and gives any maximum of the density on a bond between two like atoms of a non-metal or metalloid to those atoms.", "The remaining notes are on the crystal's structure and ground state.", "r²SCAN can choose the wrong magnetic order, or give one to a crystal that really has none."], "caution": "The crystal's structure or ground state is in some doubt; see the notes after the results.", "structure": {"cell": {"a": 3.923, "b": 4.001, "c": 13.444}, "sites": [["Ba", "4i", 0, 0, 0.3534], ["Ru", "2a", 0, 0, 0], ["O", "2b", 0, 0.5, 0.5], ["O", "4i", 0, 0, 0.1542]], "relaxed_in": "r²SCAN", "starting_structure": "a calculated one from the Open Quantum Materials Database"}, "values": {"mean_charges_e": {"Ba": 1.48, "Ru": 0.9, "O": -1.29}, "charges_of_unlike_sites_e": {"O1": -1.19, "O2": -1.33}, "mean_basin_volumes_Å3": {"Ba": 23.5, "Ru": 17.7, "O": 13.6}}, "ground_state": {"method": "r²SCAN", "program": "our DFT code", "energy_above_hull_meV_per_atom": 87, "magnetic_order": "antiferromagnetic"}, "notes_on_the_results": {"notes": ["The remaining notes are on the crystal's structure and ground state.", "In its magnetic order, a distortion strains the crystal by up to 1.4% and shifts atoms by up to 0.05 Å, which is averaged out in the structure that is given.", "Without a U, the gap in r²SCAN of a compound with moments on an open d shell can be several times too narrow.", "The ground state leaves out spin–orbit coupling, which is strong on Ru, and can change or remove the moments, and with them the order and any gap."]}, "run_times": {"this_property": ["Our DFT code, r²SCAN single point with Bader charges (12 atoms, 240 k-points, spin-polarised): 32 s on 16 vCPUs (AMD EPYC)."]}}